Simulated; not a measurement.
{"formula": "NiPNO5", "space_group": "Pmn2_1", "property": "phonon spectrum", "method": {"name": "harmonic phonons by finite displacements in r²SCAN+U+rVV10", "program": "Our DFT code for the forces and phonopy 4.13 for the interpolation, with our own scripts for the force constants and sums", "known_error": "In our tests of r²SCAN, 11 of 136 crystals with a measured structure had an imaginary mode, and in 7 crystals whose lowest mode was at 20i to 73i cm⁻¹, VASP's lay within 9 cm⁻¹ of it."}, "notes": ["Its magnetic state has less symmetry than its space group, as has any distortion that comes with it, which can split modes, and where it makes two kinds of one named point, the softer is listed.", "The LO–TO splitting is from Born charges and ε∞ found by perturbation theory in our DFT code with PBEsol+U, on the crystal as relaxed in PBEsol+U, with a U of 6.2 eV on Ni, so the longitudinal modes and the highest frequency are less sure than the rest.", "The optical frequencies at Γ are without the shift of the longitudinal modes.", "The zone's boundary is listed only where a wave doubles the cell.", "A negative frequency is an imaginary one.", "Wavevectors q are in the reciprocal axes of the conventional cell.", "The remaining notes are on the crystal's structure and ground state.", "In our tests on oxides of divalent Mn or Ni, the gap in r²SCAN with a U was mostly too narrow, by up to 1.8 eV.", "r²SCAN+U+rVV10 can choose the wrong magnetic order, or give one to a crystal that really has none."], "caution": "Some of these results are doubtful; see the notes after them.", "structure": {"cell": {"a": 6.095, "b": 6.977, "c": 5.201}, "sites": [["Ni", "2a", 0, 0.1544, 0], ["P", "2a", 0, 0.88, 0.4922], ["N", "2a", 0, 0.6972, 0.9879], ["O", "2a", 0, 0.0742, 0.3617], ["O", "2a", 0, 0.5656, 0.8687], ["O", "2a", 0, 0.9197, 0.794], ["O", "4b", 0.2042, 0.758, 0.4404]], "relaxed_in": "r²SCAN+U+rVV10 (U = 2.4 eV on Ni)", "starting_structure": "a calculated one from the Alexandria database"}, "values": {"has_imaginary_modes": null, "highest_frequency_cm-1": 2046, "optical_frequencies_at_gamma_cm-1": [69, 77, 78, 91, 99, 104, 120, 124, 125, 154, 165, 166, 186, 202, 212, 213, 219, 261, 269, 333, 344, 359, 396, 443, 450, 475, 478, 485, 488, 498, 514, 618, 621, 653, 656, 871, 883, 989, 992, 1034, 1041, 1107, 1153, 2016, 2031], "highest_longitudinal_frequency_at_gamma_cm-1": 2046, "frequencies_at_zone_boundary_cm-1": {"q = (0, 1/2, 0)": [-9, 12, 50, 62, 70, 88, 93, 103, 106, 123, 125, 125, 162, 164, 168, 187, 202, 211, 212, 220, 256, 268, 358, 358, 359, 396, 443, 449, 475, 482, 489, 489, 498, 514, 620, 625, 659, 662, 873, 880, 989, 993, 1037, 1038, 1108, 1174, 2039, 2046], "q = (0, 1/2, 1/2)": [48, 48, 69, 69, 71, 71, 102, 102, 124, 124, 140, 140, 160, 160, 164, 164, 210, 210, 234, 234, 263, 263, 349, 349, 371, 371, 447, 447, 480, 480, 504, 504, 532, 532, 615, 615, 648, 648, 905, 905, 995, 995, 1036, 1036, 1133, 1133, 2022, 2022], "q = (1/2, 0, 0)": [52, 52, 58, 58, 71, 72, 85, 85, 138, 138, 150, 150, 173, 174, 204, 204, 213, 213, 238, 238, 271, 271, 335, 335, 383, 383, 408, 408, 477, 477, 495, 495, 514, 514, 623, 623, 662, 662, 875, 875, 983, 983, 1083, 1083, 1137, 1137, 2022, 2022], "q = (1/2, 1/2, 0)": [53, 53, 62, 62, 81, 81, 82, 82, 138, 138, 151, 151, 178, 178, 188, 188, 212, 212, 234, 234, 270, 270, 348, 348, 383, 383, 407, 407, 477, 477, 497, 497, 512, 512, 623, 623, 662, 662, 875, 875, 984, 984, 1066, 1066, 1139, 1139, 2030, 2030], "q = (0, 0, 1/2)": [54, 54, 64, 64, 71, 71, 99, 99, 120, 120, 140, 140, 160, 160, 160, 160, 203, 203, 235, 235, 276, 276, 350, 350, 371, 371, 447, 447, 478, 478, 504, 504, 529, 529, 613, 613, 648, 648, 910, 910, 997, 997, 1037, 1037, 1131, 1131, 2019, 2019], "q = (1/2, 0, 1/2)": [55, 55, 79, 79, 94, 94, 107, 107, 133, 133, 147, 147, 164, 164, 192, 192, 226, 226, 241, 241, 271, 271, 347, 347, 381, 381, 406, 406, 479, 479, 504, 504, 534, 534, 619, 619, 647, 647, 901, 901, 982, 982, 1073, 1073, 1130, 1130, 2017, 2017], "q = (1/2, 1/2, 1/2)": [67, 67, 72, 72, 98, 98, 118, 118, 127, 127, 145, 145, 162, 162, 199, 199, 226, 226, 239, 239, 263, 263, 346, 346, 381, 381, 406, 406, 477, 477, 505, 505, 537, 537, 620, 620, 648, 648, 900, 900, 983, 983, 1068, 1068, 1130, 1130, 2020, 2020]}, "dispersion_cm-1": {"(ζ, 0, 0)": {"ζ = 0": [0, 0, 0, 69, 78, 80, 91, 99, 104, 120, 124, 126, 154, 165, 182, 186, 202, 212, 213, 222, 261, 269, 333, 344, 359, 397, 450, 475, 478, 482, 485, 498, 502, 514, 618, 621, 653, 656, 871, 883, 989, 992, 1041, 1107, 1120, 1153, 2016, 2031], "ζ = 1/4*": [23, 28, 66, 70, 74, 86, 89, 90, 121, 129, 135, 158, 162, 171, 181, 200, 204, 210, 216, 226, 263, 267, 333, 341, 368, 395, 430, 444, 478, 478, 492, 497, 507, 516, 620, 623, 656, 660, 871, 880, 986, 987, 1058, 1099, 1127, 1147, 2018, 2028], "ζ = 1/2": [52, 52, 58, 58, 71, 72, 85, 85, 138, 138, 150, 150, 173, 174, 204, 204, 213, 213, 238, 238, 271, 271, 335, 335, 383, 383, 408, 408, 477, 477, 495, 495, 514, 514, 623, 623, 662, 662, 875, 875, 983, 983, 1083, 1083, 1137, 1137, 2022, 2022]}, "(0, ζ, 0)": {"ζ = 0": [0, 0, 0, 69, 77, 78, 96, 99, 109, 120, 124, 125, 154, 165, 166, 200, 208, 212, 213, 219, 261, 269, 344, 357, 359, 396, 443, 450, 475, 481, 485, 488, 502, 514, 618, 626, 656, 665, 871, 883, 989, 992, 1033, 1041, 1107, 1173, 2031, 2046], "ζ = 1/4": [-6, 7, 34, 68, 71, 83, 94, 102, 107, 121, 124, 125, 157, 165, 167, 195, 204, 212, 213, 219, 258, 269, 351, 358, 360, 396, 443, 449, 475, 481, 486, 489, 501, 514, 619, 626, 657, 663, 871, 881, 989, 992, 1034, 1040, 1107, 1175, 2034, 2049], "ζ = 1/2": [-9, 12, 50, 62, 70, 88, 93, 103, 106, 123, 125, 125, 162, 164, 168, 187, 202, 211, 212, 220, 256, 268, 358, 358, 359, 396, 443, 449, 475, 482, 489, 489, 498, 514, 620, 625, 659, 662, 873, 880, 989, 993, 1037, 1038, 1108, 1174, 2039, 2046]}, "(0, 0, ζ)": {"ζ = 0": [0, 0, 0, 69, 77, 80, 91, 99, 104, 121, 124, 125, 163, 165, 166, 186, 202, 213, 214, 219, 261, 285, 333, 359, 372, 396, 443, 450, 476, 478, 488, 498, 514, 536, 619, 621, 653, 657, 883, 917, 992, 1004, 1033, 1041, 1118, 1153, 2016, 2031], "ζ = 1/4*": [31, 33, 50, 69, 74, 82, 92, 98, 118, 122, 126, 128, 156, 159, 166, 181, 199, 212, 225, 227, 262, 284, 343, 361, 361, 387, 444, 449, 478, 478, 494, 511, 514, 531, 618, 618, 647, 654, 894, 917, 993, 1002, 1034, 1039, 1121, 1145, 2016, 2026], "ζ = 1/2": [54, 54, 64, 64, 71, 71, 99, 99, 120, 120, 140, 140, 160, 160, 160, 160, 203, 203, 235, 235, 276, 276, 350, 350, 371, 371, 447, 447, 478, 478, 504, 504, 529, 529, 613, 613, 648, 648, 910, 910, 997, 997, 1037, 1037, 1131, 1131, 2019, 2019]}}, "density_of_states": {"bin_width_cm-1": 200, "percent_of_modes": [33, 21, 17, 8, 8, 8, 0, 0, 0, 0, 4], "percent_imaginary": 0.2}, "mean_frequency_cm-1": null, "zero_point_energy_meV_per_atom": null, "vibrational_entropy_J_per_K_mol_atoms": null, "isochoric_heat_capacity_J_per_K_mol_atoms": null}, "ground_state": {"method": "r²SCAN+U+rVV10", "program": "our DFT code", "energy_above_hull_meV_per_atom": 230, "magnetic_order": "antiferromagnetic"}, "notes_on_the_results": {"notes": ["The force constants are from frozen waves at 8 distinct wavevectors, on a superlattice that is at least 10 Å across. One more wave was calculated, where the interpolation was imaginary. One further wave was calculated apart, and the interpolation doesn't use it.", "It isn't settled whether any mode is imaginary. The lowest calculated mode is 9i cm⁻¹ at q = (0, 1/2, 0). That mode's stiffness is within the calculation's noise of zero. It has 43% of its kinetic energy on O, 32% on Ni and 16% on P, and moves the atoms mostly along c.", "The sums over the modes don't count as values, since they need every mode to be real, which is in doubt. With every imaginary mode, which is 0.2% of all, taken as a real one of the same size, the sums over the zone give a mean frequency of 485 cm⁻¹, a zero-point energy of 90.2 meV per atom, and at 298 K an entropy of 20.5 and a heat capacity of 17.0 J/(K·mol of atoms). The lowest gap in the spectrum runs from 241 to 249 cm⁻¹.", "The forces are those of its calculated antiferromagnetic order at 0 K.", "The dispersion's lines are in the reciprocal axes of the conventional cell, and run from Γ up to the wave that doubles the primitive cell. A point with * is interpolated, which is least sure for the lowest branches, and can make a real mode imaginary. At ζ = 0 the longitudinal modes have their shift for that direction. The moments make some equivalent directions unlike. Each line is only one of those, and its indices don't say which. Here the interpolation may well make the lowest modes too soft."]}, "run_times": {"this_property": ["Our DFT code, r²SCAN+U+rVV10 single point, 270 runs (spin-polarised): from 33 s (32 atoms, 64 k-points) to 11 min (192 atoms, 9 k-points) on 16 vCPUs, summing to 9.8 h.", "Our DFT code, PBEsol+U single point, 2 runs (32 atoms, 24 k-points, spin-polarised): 25 to 47 s each on 4 vCPUs (Intel Xeon).", "Our DFT code, PBEsol+U search for the lowest filling of the orbitals (32 atoms, 8 k-points, spin-polarised, light settings): 72 s on 4 vCPUs (Intel Xeon).", "Our DFT code, PBEsol+U relaxation, 3 runs (32 atoms, spin-polarised): from 14 s (24 k-points, 2 steps) to 49 s (24 k-points, 15 steps) on 16 vCPUs (AMD EPYC), summing to 90 s.", "Our DFT code, PBEsol+U single point with band energies, 3 runs (32 atoms, 80 k-points, spin-polarised): from 27 s (bands at 15 k-points) to 59 s (bands at 77 k-points) on 16 vCPUs (AMD EPYC), summing to 1.9 min.", "Our DFT code, PBEsol+U DFPT permittivity and Born charges with their ground state (32 atoms, 36 k-points, further k-points of its own for the field's response, spin-polarised): 80 s on 16 vCPUs (AMD EPYC).", "phonopy, phonon spectrum and thermal properties from given force constants (16 atoms): 5 s on 4 vCPUs (AMD EPYC).", "phonopy, phonon density of states from given force constants (16 atoms): 3 s on 4 vCPUs (AMD EPYC).", "phonopy, phonon dispersion from given force constants (16 atoms): 2 s on 4 vCPUs (AMD EPYC).", "Together these used 158 vCPU-hours."]}}